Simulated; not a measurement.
{"formula": "Ag2PdCl2F2", "space_group": "Cmce", "property": "effective masses", "method": {"name": "r²SCAN without spin–orbit coupling or phonons, as the bare bands' conductivity masses, averaged over each edge's carriers at 300 K", "program": "The DFT code and BoltzTraP2 26.3.1"}, "notes": ["A carrier's mass is the harmonic mean over directions.", "The distance to the next band is the least at one k-point, among the states within 0.1 eV of the edge.", "Coordinates of k are in the reciprocal axes of the conventional cell.", "The remaining notes are on the crystal's structure and ground state.", "r²SCAN puts Cu's and Ag's filled d levels too high, so such a compound's gap is typically 1 to 2 eV too narrow, and can close."], "caution": "Some of these results are doubtful; see the notes after them.", "structure": {"cell": {"a": 8.438, "b": 7.749, "c": 8.235}, "sites": [["Ag", "8e", 0.25, 0.2155, 0.25], ["Pd", "4a", 0, 0, 0], ["Cl", "8d", 0.274, 0, 0], ["F", "8f", 0, 0.1658, 0.8192]], "relaxed_in": "r²SCAN", "starting_structure": "a calculated one, made by putting other elements into a structure from the Materials Project or the Crystallography Open Database and relaxing it with the learned potential PET-OMat"}, "values": {"electron_mass_mₑ": 2.1, "electron_masses_by_direction_mₑ": {"along a": 0.91, "along c": 3.8, "along b": 10}, "electron_density_of_states_mass_mₑ": 4.0, "effective_density_of_conduction_states_at_300_K_per_cm3": 2e+20, "conduction_bottom_at": "near k = (0, 0.67, 0)", "distance_to_the_next_conduction_band_eV": 0.0, "hole_mass_mₑ": 1.0, "hole_masses_by_direction_mₑ": {"along c": 0.63, "along b": 0.99, "along a": 2.5}, "hole_density_of_states_mass_mₑ": 1.1, "effective_density_of_valence_states_at_300_K_per_cm3": 3e+19, "valence_top_at": "Γ", "distance_to_the_next_valence_band_eV": 0.35}, "ground_state": {"method": "r²SCAN", "program": "dft", "energy_above_hull_meV_per_atom": 7, "magnetic_order": "none"}, "notes_on_the_results": {"notes": ["The gap of these bands, 1.06 eV, is well under HSE06's with spin–orbit coupling, 2.44, so their edges may be other states than the real ones, or have other shapes."], "on_the_method": {"known_error": "These bands' gap is far from HSE06's, which our tests don't cover, and a light band's mass can then be off by a factor of two or more."}}, "run_times": {"this_property": ["r²SCAN single point with band energies, 2 runs (14 atoms, 32 k-points): 10 s (bands at 1 k-point) and 18 s (bands at 42 k-points) on 4 vCPUs (AMD EPYC).", "r²SCAN single point with band energies, 4 runs (14 atoms, 32 k-points): from 13 s (bands at 252 k-points) to 19 s (bands at 248 k-points) on 16 vCPUs (AMD EPYC), summing to 61 s.", "BoltzTraP2, band interpolation and Boltzmann transport (14 atoms, 4 bands, 506 irreducible k-points): 4 s on 4 vCPUs (AMD EPYC).", "Together these used 18 vCPU-minutes."]}}